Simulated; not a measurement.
{"formula": "CuP10", "space_group": "P-1", "property": "point defect", "of": {"defect": "As on P's site", "site": ["P", "2i", 0.1725, 0.1276, 0.0086]}, "method": {"name": "HSE06 supercell at one k-point, with the atoms held where r²SCAN+rVV10 left them after a search in PBEsol, and corrected for its size", "program": "VASP 6.6.1, with our DFT code for the band gap and the permittivities, and pydefect 0.10.1 for the correction"}, "notes": ["VASP then ran HSE06 on one of the defect's structures and on the perfect cell, with the atoms held. Those are the states that were stable in r²SCAN or might become so, and the hybrid hasn't tested any other charge. The valence-band top is the perfect cell's highest level, moved by r²SCAN's step from its k-point to the true top, and the gap of 1.7 eV is HSE06's by our DFT code.", "An electron that might trap itself beside it wasn't sought. Only the nearest neighbours are listed, so longer bonds may be left out.", "The remaining notes are on the crystal's structure and ground state.", "The gap in r²SCAN+rVV10 is typically 20 to 30% too narrow, by our tests."], "values": {"host_band_gap_eV": 1.67, "stable_charges": [0], "transition_levels": []}, "structure": {"cell": {"a": 7.114, "b": 11.495, "c": 11.83, "alpha": 68.08, "beta": 83.5, "gamma": 84.02}, "sites": [["Cu", "2i", 0.2294, 0.1176, 0.468], ["Cu", "2i", 0.2262, 0.823, 0.7524], ["P", "2i", 0.0542, 0.3203, 0.9201], ["P", "2i", 0.0547, 0.5482, 0.6916], ["P", "2i", 0.0619, 0.8305, 0.462], ["P", "2i", 0.0672, 0.1018, 0.2005], ["P", "2i", 0.1626, 0.8968, 0.2638], ["P", "2i", 0.1672, 0.6307, 0.5004], ["P", "2i", 0.1725, 0.1276, 0.0086], ["P", "2i", 0.1848, 0.355, 0.7338], ["P", "2i", 0.2258, 0.4393, 0.9776], ["P", "2i", 0.2491, 0.2044, 0.259], ["P", "2i", 0.2504, 0.9054, 0.5453], ["P", "2i", 0.239, 0.6117, 0.795], ["P", "2i", 0.4796, 0.4271, 0.2918], ["P", "2i", 0.4892, 0.6497, 0.0567], ["P", "2i", 0.4766, 0.9063, 0.2677], ["P", "2i", 0.4881, 0.1594, 0.5327], ["P", "2i", 0.4794, 0.6381, 0.5127], ["P", "2i", 0.4849, 0.1471, 0.0131], ["P", "2i", 0.4925, 0.8862, 0.7923], ["P", "2i", 0.5002, 0.6278, 0.2487]], "relaxed_in": "r²SCAN+rVV10", "starting_structure": "a calculated one from the Materials Project"}, "ground_state": {"method": "r²SCAN+rVV10", "program": "our DFT code", "energy_above_hull_meV_per_atom": 0, "magnetic_order": "none"}, "notes_on_the_results": {"notes": ["Charges from +2 to −2 were calculated, in a supercell of 88 atoms whose images lie 12.9 Å apart. There, at one mean-value k-point, away from Γ, VASP relaxed 15 defect structures with PBEsol, and then, with r²SCAN+rVV10, the best at each charge that the defect held. A relaxation stops, often at its first step in the second functional, once it is predicted to gain under 4 meV more in the first or 8 meV in the second, and that gain is counted. One that runs out of steps may have up to 50 meV left. The size correction (after Kumagai and Oba) uses a static permittivity of 7.8 to 12.4 by axis. Of three sites it is on the one that is lowest at a charge of 0, by 0.06 and 0.36 eV in PBEsol. Its other charges were started only there, and on another site its levels may differ. Of the 20 sites that P has, only three were calculated.", "The defect is neutral at every Fermi level, with no level found in the gap. No positive state was found to be stable in the gap. No negative state was found to be stable in the gap.", "Counting from the valence-band top, the study from r²SCAN+rVV10's energies, in the same gap, has no level in the gap.", "At a charge of 0, it has 3 P at 2.31 to 2.40 Å, where P had 3 P at 2.19 to 2.27 Å."], "on_the_method": {"known_error": "This sort of defect wasn't checked systematically, but donors' levels deeper than 0.1 eV were 0.3 eV from measured ones on average, and anion vacancies' 0.5 eV."}}, "run_times": {"this_property": ["Our DFT code, r²SCAN single point, 2 runs (44 atoms): 15 s (12 k-points) and 27 s (54 k-points) on 16 vCPUs (AMD EPYC).", "Our DFT code, r²SCAN single point with band energies, 3 runs (44 atoms, 12 k-points): from 28 s (bands at 45 k-points) to 51 s (bands at 84 k-points) on 16 vCPUs (AMD EPYC), summing to 1.9 min.", "Our DFT code, HSE06 single point with band energies (44 atoms, 8 k-points, bands at 5 k-points): 7.0 min on 32 vCPUs (AMD EPYC).", "Our DFT code, r²SCAN single point with band energies (44 atoms, 24 k-points, bands at 4 k-points): 15 s on 16 vCPUs (AMD EPYC).", "Our DFT code, r²SCAN DFPT Γ-point phonons, permittivity and Born charges with their ground state (44 atoms, 36 k-points, further k-points of its own for the field's response): 10 min on 16 vCPUs (AMD EPYC).", "pydefect, finite-size charge corrections, 11 runs: 2 to 3 s each on 4 vCPUs (AMD EPYC), summing to 25 s.", "Its runs, timed or not, include those on the perfect crystal, and the semilocal search for the defect's structures."]}}